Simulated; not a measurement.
{"formula": "La7Mo7O30", "space_group": "R-3", "property": "a calculation that gave no result", "of": {"calculation": "the electrons' response", "settings": {"functional": "hse06"}}, "method": {"name": "the electrons' response in HSE06, for the crystal as relaxed in r²SCAN+U (U = 2.7 eV on Mo)", "program": "dft"}, "notes": ["The remaining notes are on the crystal's structure and ground state.", "The gap in r²SCAN+U may be too narrow, but a U on Mo or W can also open a gap in a crystal that is really a metal.", "r²SCAN+U can choose the wrong magnetic order, or give one to a crystal that really has none."], "caution": "The crystal's structure or ground state is in some doubt; see the notes after the results.", "structure": {"cell": {"a": 17.083, "c": 6.872}, "sites": [["La", "3a", 0, 0, 0], ["La", "18f", 0.0136, 0.2168, 0.3296], ["Mo", "3b", 0, 0, 0.5], ["Mo", "18f", 0.0088, 0.1964, 0.8291], ["O", "18f", 0.0373, 0.9279, 0.3048], ["O", "18f", 0.0421, 0.4224, 0.6622], ["O", "18f", 0.0522, 0.5936, 0.9738], ["O", "18f", 0.0558, 0.8832, 0.9595], ["O", "18f", 0.0951, 0.2391, 0.6396]], "relaxed_in": "r²SCAN+U (U = 2.7 eV on Mo)", "starting_structure": "a calculated one from the Materials Project"}, "ground_state": {"method": "r²SCAN+U", "program": "dft", "energy_above_hull_meV_per_atom": 1, "magnetic_order": "ferromagnetic", "kind_of_order_is_decided_in_this_method": false}, "notes_on_the_results": {"notes": ["It was stopped before it finished.", "The remaining notes are on the crystal's structure and ground state.", "The magnetic order is undecided, since the lowest states are too close to rank with confidence.", "The gap depends on the order: in r²SCAN+U and on the same k-points, another state, with opposed spins and no net moment, has a gap that is 0.07 eV wider."]}, "run_times": {"this_calculation": ["HSE06 single point (44 atoms, 16 k-points, spin-polarised): 24 min on 16 vCPUs (AMD EPYC).", "HSE06 DFPT permittivity and Born charges with their ground state, unfinished (44 atoms, 16 k-points, spin-polarised): 6.1 h on 32 vCPUs (AMD EPYC).", "Together these used 200 vCPU-hours."]}}